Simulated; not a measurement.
{"formula": "Pd2SnTe", "space_group": "P2_1/c", "property": "Mössbauer parameters", "of": {"nucleus": "119Sn"}, "method": {"name": "r²SCAN", "program": "dft", "known_error": "In our tests its isomer shifts missed 27 measured ones by 0.12 mm/s on average, and its splittings were typically a quarter off, and too large for tin(II)."}, "notes": ["The parameters are for atoms at rest. Velocities are for the γ ray of 23.87 keV. The splitting has the sign of eQVzz, for the excited level's tabulated quadrupole moment Q of −132 mb (Stone, IAEA, INDC(NDS)-0833, 2021).", "The isomer shift is against CaSnO₃ or SnO₂, from the density at the nucleus by a straight line that is fitted to the measured shifts of 27 sites. How well it ranks similar crystals hasn't been tested.", "Spin–orbit coupling is left out, which can move the gradients at and beside Sn and Te. In our tests it moved some heavy elements' by next to nothing, and Bi's in Bi₂Se₃ by over half."], "structure": {"cell": {"a": 8.653, "b": 6.753, "c": 5.857, "beta": 97.34}, "sites": [["Pd", "4e", 0.1323, 0.2132, 0.0128], ["Pd", "4e", 0.3349, 0.7145, 0.5736], ["Sn", "4e", 0.1034, 0.593, 0.8091], ["Te", "4e", 0.364, 0.0704, 0.7701]], "relaxed_in": "r²SCAN", "starting_structure": "a calculated one from the Alexandria database"}, "values": {"sites": {"Sn": {"isomer_shift_mm_per_s": 1.98, "quadrupole_splitting_mm_per_s": -0.72, "Vzz_1e21_V_per_m2": 8.2, "asymmetry": 0.64, "Vzz_axis": "at 45° to its shortest bond (to Pd)"}}}, "ground_state": {"method": "r²SCAN", "program": "dft", "energy_above_hull_meV_per_atom": 8, "magnetic_order": "none"}, "notes_on_the_results": {"notes": ["By Löwdin's projections, Sn's valence shell holds 1.49 s and 2.53 p electrons, of which the p orbital along the axis of Vzz holds 0.78 electrons, and the two across it 0.87 each on average. These counts move charge from anions to cations, so they compare only between sites with like neighbours, and to about 0.03 electron. In our tests an imbalance of under 0.2 electron followed the gradient poorly. In a few test crystals an s electron was worth about +3.6 mm/s of shift, and a p electron −0.4."]}, "run_times": {"this_property": ["r²SCAN single point with electric field gradients, 2 runs (16 atoms): 33 s (550 k-points) and 40 s (280 k-points) on 16 vCPUs (Intel Xeon).", "r²SCAN single point (16 atoms, 280 k-points): 45 s on 16 vCPUs (Intel Xeon).", "Together these used 31 vCPU-minutes."]}}